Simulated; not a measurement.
{"formula": "CeEuCo2Ge2C", "space_group": "Cm", "property": "magnetic ground state among collinear orders", "method": {"name": "r²SCAN", "program": "dft", "known_error": "On compounds of Ce, Yb and the actinides in our tests, it told rightly whether a magnet has a net moment or is an antiferromagnet in 29 of 41, and gave moments to 30 of 43 that have no magnetic order. Its competing phases and elements may have used any of our builds. Put on one zero, their energies agreed within 0.13 meV per atom in nine of ten, but about one magnetic run in fifty ended in another state."}, "notes": ["The moments are spins alone, and a site's is that within a sphere whose radius is about 0.4 of its atom's shortest bond.", "A label such as Co1 counts that element's sites, in the structure's order.", "Plain r²SCAN's moments in the antiferromagnetic metals that we tested were about right where the measured ones are large, but 1 to 2 μB too high where those are about 2 μB or less. Plain r²SCAN also gives moments, small or large, to many metals that have no magnetic order.", "The moment on Ce is the spin alone, without the orbital moment, which opposes the spin and is usually larger."], "caution": "Some of these results are doubtful; see the notes after them.", "structure": {"cell": {"a": 10.972, "b": 4.034, "c": 7.041, "beta": 128.58}, "sites": [["Ce", "2a", 0, 0, 0], ["Eu", "2a", 0.1129, 0, 0.5921], ["Co", "2a", 0.3664, 0, 0.2147], ["Co", "2a", 0.7406, 0, 0.3674], ["Ge", "2a", 0.378, 0, 0.5635], ["Ge", "2a", 0.732, 0, 0.0227], ["C", "2a", 0.5525, 0, 0.2881]], "relaxed_in": "r²SCAN", "starting_structure": "a calculated one from the Open Quantum Materials Database"}, "values": {"magnetic_order": "antiferromagnetic", "kind_of_order_is_decided_in_this_method": true, "net_moment_μB_per_formula_unit": 0.0, "site_moments_μB": {"Ce": [0.79, -0.79], "Eu": [6.6, -6.6], "Co1": [0.72, -0.72], "Co2": [0.77, -0.77]}, "list_of_orders": [{"order": "the ground state's order (spins opposed in half of the Co1–Co2 pairs at 2.96 Å, all at 3.52 Å, half at 5.65 Å, all at 5.70 Å and none of the Ce–Eu pairs at 3.55 Å)", "energy_meV_per_magnetic_atom": -15.3}, {"order": "spins opposed in half of the Co1–Co2 pairs at 2.96 Å, all at 3.52 Å, half at 5.65 Å, none at 5.70 Å and none of the Ce–Eu pairs at 3.55 Å", "energy_meV_per_magnetic_atom": -11.6}, {"order": "spins opposed in half of the Co1–Co2 pairs at 2.96 Å, all at 3.52 Å, half at 5.65 Å, all at 5.70 Å and all of the Ce–Eu pairs at 3.55 Å", "energy_meV_per_magnetic_atom": -11.0}, {"order": "spins opposed in all of the Co1–Co2 pairs at 2.96 Å, all at 3.52 Å, none at 5.65 Å, none at 5.70 Å and all of the Ce–Eu pairs at 3.55 Å (0.5 μB on Co)", "energy_meV_per_magnetic_atom": -10.0}, {"order": "spins opposed in all of the Co1–Co2 pairs at 2.96 Å, all at 3.52 Å, all at 5.65 Å, all at 5.70 Å and none of the Ce–Eu pairs at 3.55 Å (0.4 μB on Co)", "energy_meV_per_magnetic_atom": 0}]}, "ground_state": {"method": "r²SCAN", "program": "dft", "energy_above_hull_meV_per_atom": 12}, "notes_on_the_results": {"notes": ["By their coarse meshes of k-points, the list's energies can be several meV off.", "r²SCAN leaves the 4f electron of trivalent Ce at the Fermi level, which can make an insulator a metal. A partly filled 4f shell has several states in r²SCAN, and a calculation can end in one that is up to 0.1 eV per atom above the lowest. r²SCAN puts Eu's filled 4f levels too high, which narrows the gap of a compound of divalent Eu or closes it, and its volume can be 5% too small. It also binds trivalent Eu too weakly, by about 0.6 eV for each Eu atom beyond its usual error, in our test against measurement. r²SCAN puts the magnetic metals Cr, Fe and Co too low in energy beside many of their compounds, so one that has been made can seem unstable, most of all where that element is among its competing phases.", "Co spins are opposed in half of the Co1–Co2 pairs at 3.00 Å and in all at 3.54 Å. Ce and Eu spins are parallel out to 3.53 Å, and opposed in all of the Ce–Eu pairs at 3.77 Å and in half at 3.89 Å.", "This is the lowest state found from 36 collinear starts. The list's distances and energies, per Ce or Eu or Co atom, are from rougher runs with fewer k-points, on the structure relaxed from parallel spins. With the two compared states relaxed and with the full k-points, this state lies 15.1 meV per Ce or Eu or Co atom below the state that parallel spins led to. Some spins of a parallel start turned over by themselves, so there is no relaxed parallel state to compare with. The list leaves out further states, from −8.9 up.", "In its magnetic order, a distortion strains the crystal by up to 0.4% and shifts atoms by up to 0.02 Å, which is averaged out in the structure that is given."]}}